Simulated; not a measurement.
{"formula": "Sc4PdCu2Al", "space_group": "R-3m", "property": "optical response and colour of a metal", "method": {"name": "r²SCAN", "program": "dft", "known_error": "In our tests on 21 metals, its reflectance near 633 nm missed the measured one by 4 percentage points in the median, but by 19 to 28 in copper, TiN and AuAl₂, and in an earlier test by 38 in VN."}, "notes": ["The spectrum is that of independent particles, without local fields or spin–orbit coupling. The free electrons' damping isn't calculated, but taken as 0.1 eV. The transitions between bands are smeared by 0.1 eV, and their lifetimes, which would smooth peaks and dips, are left out.", "A reflectance is a flat surface's at normal incidence, and the colour is that of its mirror reflection in daylight. They and ε are means over polarisations. The film is free-standing and has that mean ε, and the sunlight is AM1.5G. The sphere is far smaller than the wavelength, and a value for a range is a mean over photon energy.", "r²SCAN puts the filled d bands of Cu too high, so any transitions from them begin too low, in a true metal by some tenths of an eV.", "The lowest plasmon is taken as the first energy at which ε₁ rises through zero with an ε₂ under 2, or under 5 if that zero is sharp. The strongest peak of energy loss can lie far higher. Over 8 eV ε₁ often grazes zero, so the plasmon can be many eV wide, and another zero could have counted. Its energy hasn't been tested against measurement."], "structure": {"cell": {"a": 4.648, "c": 22.915}, "sites": [["Sc", "6c", 0, 0, 0.1209], ["Sc", "6c", 0, 0, 0.3726], ["Pd", "3a", 0, 0, 0], ["Cu", "6c", 0, 0, 0.2409], ["Al", "3b", 0, 0, 0.5]], "relaxed_in": "r²SCAN", "starting_structure": "a calculated one from the Alexandria database"}, "values": {"unscreened_plasma_energy_of_free_electrons_eV": 3.96, "least_unscreened_plasma_energy_over_polarisations_eV": 3.26, "polarisation_of_plasmon_and_onset": "across c", "lowest_plasmon_eV": 13.1, "interband_onset_eV": null, "reflectance_percent": {"450 nm": 42, "550 nm": 44, "633 nm": 47, "650 nm": 48}, "permittivity_at_633_nm": {"ε1": -1.4, "ε2": 12}, "interband_ε2": {"0.5 eV": 68, "0.75 eV": 41, "1 eV": 26, "1.25 eV": 16, "1.5 eV": 13, "2 eV": 11, "3 eV": 9.0, "5 eV": 10}, "plasmonic_quality_−ε1/ε2_at_633_nm": 0.12, "colour_CIELAB": {"L*": 73, "a*": 1, "b*": 3, "C*": 3}, "sunlight_absorbed_by_an_opaque_piece_percent": 43, "daylight_through_a_10_nm_film_percent": 37, "width_of_hyperbolic_range_eV": 0.0, "absorption_of_a_small_sphere_in_water_um2_per_um3": {"400 to 700 nm": 22, "700 to 1350 nm": 8.2}, "mean_interband_ε2_from_800_to_2500_nm": 30}, "ground_state": {"method": "r²SCAN", "program": "dft", "energy_above_hull_meV_per_atom": 15, "magnetic_order": "none"}, "notes_on_the_results": {"notes": ["The free electrons' plasma energy is 3.96 eV (4.3 across c and 3.3 along c). The plasmon is given for light polarised across c, where the crystal conducts best. That polarisation's ε₁ first rises through zero at 2.34 eV, but with an ε₂ of 11 that is too damped to count as a plasmon. The lowest zero that is sharp, or has little loss, is the plasmon at 13.10 eV.", "Up to 8 eV, the mean ε₂ of the transitions between bands has a local peak of 10 at 5.2 eV. For light polarised across c, the ε₂ of the transitions between bands is already over 1 at 0.3 eV, the lowest energy that is looked at, so no onset is given. A clear window, in which it stays under 1 just above the plasmon, is looked for only where the plasmon lies under 5 eV.", "At 633 nm, depending on the polarisation, it reflects 47% across c and 49% along c, a contrast of 2 points.", "The absorption of a small sphere of it in water has no strong, clear peak between 0.5 and 5 eV, but rises to 45 μm² per μm³ by 5 eV. The sphere's plasmon needs ε₁ near −3.5 and a small ε₂.", "From 2.37 eV to 2.66 eV, ε₁ is negative for one polarisation and positive for another, and that is the widest of several such stretches. But to count as hyperbolic it has to be larger in size than ε₂ in both, and no such range is 0.05 eV wide. Within that stretch it comes nearest at 2.48 eV, where ε is 0.65 + 11i across c and −0.95 + 12i along c."]}, "run_times": {"this_property": ["r²SCAN single point with independent-particle optics (8 atoms, 500 k-points, 121 bands, k·p interpolation between the k-points): 72 s on 4 vCPUs (AMD EPYC)."]}}